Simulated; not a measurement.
{"formula": "CaAu7In2Si2", "space_group": "C2/m", "property": "electric field gradients and quadrupole couplings", "method": {"name": "r²SCAN", "program": "dft", "known_error": "These runs use's own PAW data, which differ from the ground state's."}, "notes": ["The gradients are for atoms at rest. Vzz is the tensor's principal value of largest size. A coupling is the size of eQVzz/h, for the isotope's tabulated quadrupole moment Q (Stone, IAEA, INDC(NDS)-0833, 2021). A site's number counts its element's sites in the structure's order.", "Spin–orbit coupling is left out, which can move the gradients at and beside Au and In. In our tests it moved some heavy elements' by next to nothing, and Bi's in Bi₂Se₃ by over half."], "caution": "Some of these results are doubtful; see the notes after them.", "values": {"sites": {"Ca": {"Vzz_1e21_V_per_m2": -0.96, "asymmetry": 0.1, "isotope": "43Ca", "quadrupole_coupling_size_MHz": 0.948, "highest_NQR_line_MHz": 0.203}, "Au1": {"Vzz_1e21_V_per_m2": -26.2, "asymmetry": 0.42, "Vzz_axis": "at 30° to its shortest bond (to Si)", "isotope": "197Au", "quadrupole_coupling_size_MHz": 346, "highest_NQR_line_MHz": 178}, "Au2": {"Vzz_1e21_V_per_m2": -24.8, "asymmetry": 0.71, "Vzz_axis": "at 20° to its shortest bond (to Si)", "isotope": "197Au", "quadrupole_coupling_size_MHz": 328, "highest_NQR_line_MHz": 177}, "Au3": {"Vzz_1e21_V_per_m2": -24.0, "asymmetry": 0.4, "Vzz_axis": "towards a neighbouring Si", "isotope": "197Au", "quadrupole_coupling_size_MHz": 317, "highest_NQR_line_MHz": 163}, "In": {"Vzz_1e21_V_per_m2": -17.3, "asymmetry": 0.16, "isotope": "115In", "quadrupole_coupling_size_MHz": 322, "highest_NQR_line_MHz": 53.6}, "Si": {"Vzz_1e21_V_per_m2": 2.37, "asymmetry": 0.52}}}, "structure": {"cell": {"a": 6.723, "b": 7.018, "c": 11.064, "beta": 101.95}, "sites": [["Ca", "2a", 0, 0, 0], ["Au", "2b", 0, 0.5, 0], ["Au", "4i", 0.3693, 0, 0.5843], ["Au", "8j", 0.1053, 0.2955, 0.7974], ["In", "4i", 0.1387, 0, 0.3579], ["Si", "4i", 0.2763, 0, 0.7886]], "relaxed_in": "r²SCAN", "starting_structure": "a calculated one from the Alexandria database"}, "ground_state": {"method": "r²SCAN", "program": "dft", "energy_above_hull_meV_per_atom": 95, "magnetic_order": "none"}, "notes_on_the_results": {"notes": ["By Löwdin's projections in the DFT code, Au1's d orbitals hold 9.67 electrons, and dxy + dx²−y² − (dxz + dyz)/2 − dz² is +0.10, with z along the axis of Vzz; Au2's d orbitals hold 9.69 electrons, and dxy + dx²−y² − (dxz + dyz)/2 − dz² is +0.11, with z along the axis of Vzz; Au3's d orbitals hold 9.64 electrons, and dxy + dx²−y² − (dxz + dyz)/2 − dz² is +0.12, with z along the axis of Vzz. These counts move charge from anions to cations, so they compare only between sites with like neighbours, and to about 0.03 electron. A positive imbalance makes Vzz more positive, but uneven p orbitals, which aren't counted, often outweigh it.", "The gradient at Au1, Au2 and Au3 is less sure than the known error says. Those of linear gold(I) were 11 to 38% too small, and those of square-planar gold(III) up to 1.9 mm/s off, most of all where the measured one is near zero.", "At Ca, In and Si, a coarser mesh of k-points may change the gradient by up to a quarter, or by 0.04 × 10²¹ V/m² where it is small."]}, "run_times": {"this_property": ["r²SCAN single point with electric field gradients (12 atoms, 768 k-points): 35 s on 16 vCPUs (Intel Xeon).", "r²SCAN single point with electric field gradients on a coarser k-mesh as a check (12 atoms, 384 k-points): 37 s on 4 vCPUs (Intel Xeon).", "r²SCAN single point (12 atoms, 384 k-points): 36 s on 16 vCPUs (Intel Xeon).", "Together these used 21 vCPU-minutes."]}}